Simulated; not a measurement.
{"formula": "SrAl2O4", "space_group": "P2_1", "property": "relaxed structure and ground state", "method": {"name": "B3LYP", "program": "dft", "in_general": "The crystal is relaxed with density functional theory in a plane-wave PAW code, using B3LYP, a hybrid functional that was fitted to molecules, with a fifth of exact exchange, with spin. DFT starts from a learned potential's guess (PET-MAD or PET-OMat) where that lies near the starting structure, and from the starting structure too where the guess goes far. A few collinear magnetic orders are tried wherever a moment survives, and the relaxation keeps the starting symmetry unless such an order lowers it. All this is at 0 K, for perfectly ordered crystals, without zero-point energy, spin–orbit coupling, a Hubbard U or long-range dispersion forces. Here r²SCAN relaxes each crystal first and searches its magnetic orders. B3LYP then relaxes it again on a coarser k-mesh, and its energy is corrected to the usual mesh by the change that r²SCAN shows between the two. In HSE06, where we tested it, that leaves an error of about 2 meV per atom in an insulator, and up to 20 in a metal. Where both functionals give a crystal no moments and a gap of over 0.15 eV, and r²SCAN shows that the coarser mesh displaces its structure, that is corrected in the same way."}, "values": {"volume_Å3_per_atom": 14.08, "density_g_per_cm3": 3.46, "formation_energy_eV_per_atom": -3.449, "band_gap_eV": 6.16, "least_direct_gap_eV": 6.28, "magnetic_order": "none"}, "structure": {"cell": {"a": 5.195, "b": 8.907, "c": 8.538, "beta": 93.53}, "sites": [["Sr", "2a", 0.2033, 0, 0.0248], ["Sr", "2a", 0.2555, 0.9938, 0.4832], ["Al", "2a", 0.208, 0.322, 0.3178], ["Al", "2a", 0.2197, 0.3211, 0.7064], ["Al", "2a", 0.2754, 0.6522, 0.2004], ["Al", "2a", 0.2822, 0.6586, 0.8115], ["O", "2a", 0.059, 0.1908, 0.819], ["O", "2a", 0.084, 0.8193, 0.7998], ["O", "2a", 0.1009, 0.5036, 0.7376], ["O", "2a", 0.1237, 0.2786, 0.5098], ["O", "2a", 0.3553, 0.499, 0.3228], ["O", "2a", 0.3543, 0.608, 0.0087], ["O", "2a", 0.4187, 0.1765, 0.2704], ["O", "2a", 0.441, 0.8174, 0.2637]], "relaxed_in": "B3LYP", "starting_structure": "a measured one from the Crystallography Open Database", "before_relaxation": {"space_group": "P2_1", "cell": {"a": 5.163, "b": 8.816, "c": 8.447, "beta": 93.42}, "sites": [["Sr", "2a", 0.202, 0, 0.0292], ["Sr", "2a", 0.2507, 0.9929, 0.4905], ["Al", "2a", 0.2025, 0.3222, 0.3191], ["Al", "2a", 0.2236, 0.3244, 0.7087], ["Al", "2a", 0.2713, 0.6535, 0.2003], ["Al", "2a", 0.2842, 0.6615, 0.8105], ["O", "2a", 0.064, 0.1959, 0.826], ["O", "2a", 0.094, 0.8239, 0.794], ["O", "2a", 0.102, 0.5089, 0.735], ["O", "2a", 0.124, 0.2739, 0.513], ["O", "2a", 0.345, 0.4999, 0.327], ["O", "2a", 0.349, 0.6049, 0.01], ["O", "2a", 0.411, 0.1769, 0.264], ["O", "2a", 0.436, 0.8189, 0.265]]}}, "measured": ["Measured at an unlisted temperature: a = 5.163 Å, b = 8.816 Å, c = 8.447 Å and β = 93.42° (Zeitschrift für anorganische und allgemeine Chemie, 1981; COD 2002284). The relaxed volume is 2.7% larger. In the measured cell, the relaxed fractional coordinates put every atom within 0.08 Å of its measured place."], "notes_on_the_results": {"notes": ["Relaxed SrAl₂O₄: space group P2_1, 28 atoms in the primitive cell, 14.08 Å³ per atom, 3.46 g/cm³", "Neighbours: Sr1 has 7 O at 2.52 to 3.05 Å [1 more O at 3.38 Å]. Sr2 has 7 O (6 at 2.53 to 2.75 and 1 at 3.29 Å) and 2 Al at 3.25 Å [2 more O at 3.56 to 3.67 Å]. Al1, Al2, Al3 and Al4 have 4 O at 1.75 to 1.77 Å [AlO₄ tetrahedron, angles 103 to 116°]. O1 and O5 have 2 Al at 1.75 to 1.77 Å (125 to 127° apart) and 1 Sr at 2.52 to 2.53 Å. O2 and O6 have 2 Al at 1.76 to 1.77 Å (121 to 142° apart) and 2 Sr (1 at 2.52 to 2.55 and 1 at 3.05 to 3.29 Å). O3, O4, O7 and O8 have 2 Al at 1.75 to 1.77 Å (121 to 140° apart) and 2 Sr at 2.56 to 2.83 Å. The shortest Al–Al distance is 3.08 Å and Sr–Sr 3.91 Å.", "Formation energy: −3.449 eV per atom, from fcc Sr (space group Fm-3m), fcc Al (space group Fm-3m) and O₂ molecules.", "Magnetism: no moments.", "r²SCAN had relaxed the crystal to 13.69 Å³ per atom.", "Band gap (B3LYP): 6.16 eV, indirect, from the zone-boundary point k = (0.5, 0, 0) to Γ. The least direct gap is 6.28 eV, at Γ. On this structure r²SCAN's gap is 4.75 eV, and its least direct gap is 4.86 eV. Here k is in the reciprocal axes of the conventional cell."]}, "run_times": {"this_calculation": ["The learned potential PET-MAD, first guess at the structure, which DFT may not use (28 atoms): 14 s on 4 vCPUs (Intel Xeon).", "r²SCAN single point, 3 runs (28 atoms): from 10 s (12 k-points) to 93 s (24 k-points, spin-polarised) on 4 vCPUs, summing to 2.6 min.", "r²SCAN single point (28 atoms, 108 k-points): 18 s on 16 vCPUs (Intel Xeon).", "r²SCAN relaxation (28 atoms, 24 k-points, 4 steps): 38 s on 4 vCPUs (Intel Xeon Platinum 8488C).", "B3LYP relaxation (28 atoms, 12 k-points, 5 steps): 54 s on 16 vCPUs (Intel Xeon).", "r²SCAN single point with band energies, 2 runs (28 atoms, 24 k-points): 10 s (bands at 20 k-points) and 13 s (bands at 66 k-points) on 16 vCPUs (AMD EPYC).", "r²SCAN single point with band energies (28 atoms, 24 k-points, bands at 10 k-points): 20 s on 4 vCPUs (AMD EPYC).", "B3LYP single point with band energies (28 atoms, 16 k-points, bands at 1 k-point): 36 s on 16 vCPUs (AMD EPYC).", "Together these used 50 vCPU-minutes."]}}